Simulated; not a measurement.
{"formula": "C18H28FeN14O2Se2", "space_group": "P-1", "property": "effective masses", "method": {"name": "r²SCAN+rVV10 without spin–orbit coupling or phonons, as the bare bands' conductivity masses, averaged over each edge's carriers at 300 K", "program": "The DFT code and BoltzTraP2 26.3.1"}, "notes": ["A carrier's mass is the harmonic mean over directions.", "The distance to the next band is the least at one k-point, among the states within 0.1 eV of the edge.", "A density-of-states mass gives the effective density of states at 300 K, and can lie under the conductivity mass where a band isn't parabolic.", "Values are capped at 50 mₑ. A heavier mass is only rough, and the interpolation's noise can make it far too light.", "Coordinates of k are in the reciprocal axes of the conventional cell.", "The remaining notes are on the crystal's structure and ground state.", "The gap in r²SCAN+rVV10 is typically 20 to 30% too narrow, by our tests."], "caution": "Some of these results are doubtful; see the notes after them.", "structure": {"cell": {"a": 7.381, "b": 9.149, "c": 10.219, "alpha": 114.76, "beta": 91.77, "gamma": 96.06}, "sites": [["Fe", "1a", 0, 0, 0], ["C", "2i", 0.0758, 0.8258, 0.6904], ["C", "2i", 0.1502, 0.7047, 0.0013], ["C", "2i", 0.1571, 0.0793, 0.7696], ["C", "2i", 0.2648, 0.0824, 0.5398], ["C", "2i", 0.2983, 0.269, 0.1568], ["C", "2i", 0.3842, 0.049, 0.1409], ["C", "2i", 0.4082, 0.5038, 0.5322], ["C", "2i", 0.4259, 0.544, 0.6924], ["C", "2i", 0.4711, 0.0845, 0.5362], ["O", "2i", 0.0166, 0.5697, 0.3121], ["N", "2i", 0.0741, 0.8013, 0.9826], ["N", "2i", 0.0859, 0.9673, 0.8111], ["N", "2i", 0.1348, 0.8454, 0.5775], ["N", "2i", 0.1866, 0.0072, 0.6296], ["N", "2i", 0.2429, 0.1098, 0.1005], ["N", "2i", 0.4638, 0.2999, 0.2257], ["N", "2i", 0.4795, 0.8391, 0.7824], ["H", "2i", -0.0652, 0.4251, 0.7733], ["H", "2i", 0.0274, 0.7082, 0.6868], ["H", "2i", 0.0756, 0.6679, 0.3928], ["H", "2i", 0.1849, 0.2088, 0.8353], ["H", "2i", 0.1962, 0.0146, 0.4312], ["H", "2i", 0.2272, 0.2052, 0.5834], ["H", "2i", 0.2222, 0.3603, 0.1503], ["H", "2i", 0.2922, 0.5471, 0.735], ["H", "2i", 0.3211, 0.387, 0.4775], ["H", "2i", 0.3347, 0.5932, 0.5153], ["H", "2i", 0.3877, 0.922, 0.1128], ["H", "2i", 0.4636, 0.8509, 0.3533], ["H", "2i", 0.4832, 0.8446, 0.5232], ["H", "2i", 0.4948, 0.455, 0.7133], ["Se", "2i", 0.2889, 0.5745, 0.0357]], "relaxed_in": "r²SCAN+rVV10", "starting_structure": "a measured one from the Crystallography Open Database"}, "values": {"electron_mass_mₑ": 8.9, "electron_masses_by_direction_mₑ": {"at 18° from c": 4.6, "at 20° from [1−1−1]": 15, "at 10° from [110]": 20}, "electron_mass_within_layers_mₑ": 8.4, "electron_density_of_states_mass_mₑ": 7.0, "effective_density_of_conduction_states_at_300_K_per_cm3": 4.6e+20, "conduction_bottom_at": "zone-boundary point k = (0.5, 0, 0)", "distance_to_the_next_conduction_band_eV": 0.0, "hole_mass_mₑ": 5.7, "hole_masses_by_direction_mₑ": {"at 13° from b": 2.1, "at 14° from the normal to the bc plane": 19, "normal to the ab plane": "over 50"}, "hole_mass_within_layers_mₑ": 24, "hole_density_of_states_mass_mₑ": 9.3, "effective_density_of_valence_states_at_300_K_per_cm3": 7.1e+20, "valence_top_at": "zone-boundary point k = (0.5, 0, −0.5)", "distance_to_the_next_valence_band_eV": 0.0}, "ground_state": {"method": "r²SCAN+rVV10", "program": "dft", "energy_above_hull_meV_per_atom": 198, "magnetic_order": "none"}, "notes_on_the_results": {"notes": ["The valence band comes within 0.02 eV of its top at the zone-boundary point k = (0.5, 0, 0) too.", "Holes, whose edge lies at the zone-boundary point k = (0.5, 0, −0.5): 2.11 mₑ at 13° from b, 18.7 at 14° from the normal to the bc plane and over 450 normal to the ab plane, with a harmonic mean of 5.67. Within the layers the mass runs from 12.6 mₑ at 22° from [110] to 280 at 6° from the normal to the ab plane, with a harmonic mean of 24.2, or 20.2 with the heavier counted as 50. Their band comes within 0.02 eV of that edge at the zone-boundary point k = (0.5, 0, 0), where the gap counts as direct. Their density-of-states mass, with all bands and valleys, is 9.33 mₑ. At the edge's own wavevector, the next band lies 0.11 eV lower. Among the states within 0.1 eV of the edge, that vertical distance falls to zero.", "The remaining notes are on the crystal's structure and ground state.", "Its volume ends 10% smaller than in the measured structure from which it began. The calculation leaves out thermal and zero-point expansion.", "An atom of Fe has a shortest bond of 1.89 Å, against 2.14 in the starting structure. So it may have ended in a lower spin state than the real crystal's, and then the structure, moments and gap aren't the real one's."], "on_the_method": {"known_error": "We have no test on bands as narrow as its electrons' and holes', whose masses depend strongly on the functional, and whose real carriers often hop as small polarons."}}, "run_times": {"this_property": ["r²SCAN+rVV10 single point with band energies, 5 runs (65 atoms, 18 k-points): from 27 s (bands at 50 k-points) to 2.3 min (bands at 267 k-points) on 16 vCPUs (AMD EPYC), summing to 5.8 min.", "BoltzTraP2, band interpolation and Boltzmann transport (65 atoms, 8 bands, 566 irreducible k-points): 8 s on 4 vCPUs (AMD EPYC).", "Together these used 94 vCPU-minutes."]}}